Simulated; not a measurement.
{"formula": "Ag2Cr3NbS8", "space_group": "P222_1", "property": "effective masses", "method": {"name": "r²SCAN without spin–orbit coupling or phonons, as the bare bands' conductivity masses, averaged over each edge's carriers at 300 K", "program": "The DFT code and BoltzTraP2 26.3.1", "known_error": "We have no test on magnets, whose masses depend strongly on the functional."}, "notes": ["A carrier's mass is the harmonic mean over directions.", "The distance to the next band is the least at one k-point, among the states within 0.1 eV of the edge.", "The moments are held in their order, which a real crystal may have lost at 300 K. Another order, even of nearly the same energy, can halve or double a heavy mass.", "The remaining notes are on the crystal's structure and ground state.", "r²SCAN can choose the wrong magnetic order, or give one to a crystal that really has none."], "caution": "Some of these results are doubtful; see the notes after them.", "structure": {"cell": {"a": 7.217, "b": 7.299, "c": 10.254}, "sites": [["Ag", "4e", 0.2332, 0.2407, 0.3776], ["Cr", "2a", 0.2544, 0, 0], ["Cr", "2b", 0.2567, 0.5, 0], ["Cr", "2c", 0, 0.7513, 0.25], ["Nb", "2d", 0.5, 0.7299, 0.25], ["S", "4e", 0.0391, 0.2514, 0.9837], ["S", "4e", 0.2441, 0.4833, 0.7622], ["S", "4e", 0.25, 0.0282, 0.7636], ["S", "4e", 0.4816, 0.2491, 0.989]], "relaxed_in": "r²SCAN", "starting_structure": "a calculated one from the Materials Project"}, "values": {"electron_mass_mₑ": 0.97, "electron_masses_by_direction_mₑ": {"along a": 0.55, "along b": 1.0, "along c": 3.2}, "electron_density_of_states_mass_mₑ": 1.0, "effective_density_of_conduction_states_at_300_K_per_cm3": 2.6e+19, "distance_to_the_next_conduction_band_of_its_spin_eV": 0.0, "hole_mass_mₑ": 0.63, "hole_masses_by_direction_mₑ": {"along a": 0.3, "along c": 0.94, "along b": 2.3}, "hole_density_of_states_mass_mₑ": 0.87, "effective_density_of_valence_states_at_300_K_per_cm3": 2.1e+19, "distance_to_the_next_valence_band_of_its_spin_eV": 0.04}, "ground_state": {"method": "r²SCAN", "program": "dft", "energy_above_hull_meV_per_atom": 10, "magnetic_order": "antiferromagnetic"}, "notes_on_the_results": {"notes": ["The gap of these bands, 0.29 eV, is well under HSE06's, 0.68, but HSE06 can overstate the gaps of such compounds, so either may be the nearer.", "The real crystal may be a metal, without these band edges.", "The magnetic cell is twice as large as the crystal's primitive cell. That folds the bands, so the next band can be the same one, brought from another wavevector.", "The remaining notes are on the crystal's structure and ground state.", "Calculated moments can open a gap as narrow as this crystal's in one that is really a metal, as r²SCAN's do in TaSe₂, though a real gap may also be wider."]}, "run_times": {"this_property": ["r²SCAN single point with band energies, 10 runs (56 atoms, 36 k-points, spin-polarised): from 1.8 min (bands at 16 k-points) to 13 min (bands at 160 k-points) on 16 vCPUs (AMD EPYC), summing to 77 min.", "BoltzTraP2, band interpolation and Boltzmann transport (56 atoms, 28 bands, 496 irreducible k-points): 11 s on 4 vCPUs (Intel Xeon).", "Together these used 21 vCPU-hours."]}}